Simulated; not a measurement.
{"formula": "BaAu2O4", "space_group": "I4_1/a", "property": "point defect", "of": {"defect": "interstitial Ba"}, "method": {"name": "HSE06 supercell at one k-point, with the atoms held where r²SCAN left them after a search in PBEsol, and corrected for its size", "program": "VASP 6.6.1, with our DFT code for the band gap and the permittivities, and pydefect 0.10.1 for the correction", "known_error": "This sort of defect wasn't checked systematically, but donors' levels deeper than 0.1 eV were 0.3 eV from measured ones on average, and anion vacancies' 0.5 eV."}, "notes": ["Charges from +2 to −2 were calculated, in a supercell of 70 atoms whose images lie 10.3 Å apart. There, at one mean-value k-point, away from Γ, VASP relaxed eleven defect structures with PBEsol, and then, with r²SCAN, the best at each charge that the defect held. A relaxation stops, often at its first step in the second functional, once it is predicted to gain under 4 meV more in the first or 8 meV in the second, and that gain is counted. One that runs out of steps may have up to 50 meV left. The size correction (after Kumagai and Oba) uses a static permittivity of 9.5 to 11.4 by axis.", "The remaining notes are on the crystal's structure and ground state.", "In our tests on compounds of Rh, Ir, Pd, Pt or Au with oxygen or a halogen, the gap in r²SCAN was typically 30 to 50% narrower than HSE06's, which may itself be too wide."], "caution": "Some of these results are doubtful; see the notes after them.", "structure": {"origin_choice": 2, "cell": {"a": 6.472, "c": 10.27}, "sites": [["Ba", "4a", 0, 0.25, 0.125], ["Au", "8d", 0, 0, 0.5], ["O", "16f", 0.1491, 0.0153, 0.3291]], "relaxed_in": "r²SCAN", "starting_structure": "a measured one from the Crystallography Open Database"}, "values": {"host_band_gap_eV": 3.1, "stable_charges": [2, 0], "further_charges_may_be_stable": true, "transition_levels": [{"charges": "+2/0", "above_valence_band_eV": 1.48, "below_conduction_band_eV": 1.62}]}, "ground_state": {"method": "r²SCAN", "program": "our DFT code", "energy_above_hull_meV_per_atom": 0, "magnetic_order": "none"}, "notes_on_the_results": {"notes": ["VASP then ran HSE06 on five of the defect's structures and on the perfect cell, with the atoms held. Those are the states that were stable in r²SCAN or might become so, and the hybrid hasn't tested any other charge. The valence-band top is the perfect cell's highest level, moved by r²SCAN's step from its k-point to the true top, and the gap of 3.1 eV is HSE06's by our DFT code. These values leave out spin–orbit coupling, which narrows the ground state's gap by 0.09 eV.", "The study in r²SCAN has these doubts. A charge more negative than 0 would be unusual for this defect, and isn't counted. Whether a charge more negative than 0 is stable isn't known, since that turns on an energy that this method can't give. The hybrid ran only on its structures, so a level beside a charge of −1 isn't settled here either.", "A carrier that is widely spread in r²SCAN isn't shown to be localised in the hybrid. In so small a cell its exchange with itself and the size correction then make its level too deep, so that isn't settled.", "A charge of −1 isn't counted, since its last carriers may belong to the host, and stay near the defect only in so small a cell. But it may be a real state of the defect.", "As the Fermi level rises through the gap, the defect's charge seems to go from +2 to 0, then −1. (+2/0) lies 1.48 eV above the valence-band top and 1.62 eV below the conduction-band bottom. It takes more than one electron at once (negative U), and there the charge +1 lies 0.43 eV higher. (0/−1) isn't settled, and came out 2.48 eV above the valence-band top and 0.62 eV below the conduction-band bottom.", "Counting from the valence-band top, the study from r²SCAN's energies, in the same gap, has (+2/0) at 1.53 eV; (0/−1) at 2.69 eV. Not all of that study's levels are settled.", "At a charge of +2, it has 5 O at 2.43 to 2.97 Å and 1 Ba at 2.97 Å, and one Ba atom has moved 1.5 Å away from it. At a charge of 0, it has 5 O at 2.42 to 2.73 Å and 1 Au at 2.95 Å, and one Au atom has moved 2.1 Å away from it. At a charge of −1, with one unpaired electron and 37% of the atoms' spin on one Au, it has 5 O at 2.40 to 2.78 Å, and one Au atom has moved 2.5 Å away from it.", "At a charge of −1 the defect has more electrons than its kind usually holds. The extra electrons may be trapped on the host's atoms beside it, and no run shows whether they would be lower if trapped far away.", "Only its likeliest places were calculated, so a lower one may have been missed. At a charge of 0 and −1 it has pushed one Au so far that it may have taken that atom's site, and left that atom as the interstitial. The two may then cost less apart. Only the nearest neighbours are listed, so longer bonds may be left out.", "HSE06 often makes so wide a gap too narrow, by a few tenths of an eV or, in the widest, by over 2 eV, so levels may lie further from one edge or both than is given, and one just inside the true gap may be missed."]}, "run_times": {"this_property": ["Our DFT code, r²SCAN single point (14 atoms, 4×4×4 k-mesh): 10 s on 4 vCPUs (AMD EPYC).", "Our DFT code, HSE06 single point with band energies (14 atoms, 4×4×4 k-mesh, bands at 2 k-points): 59 s on 16 vCPUs (AMD EPYC).", "Our DFT code, r²SCAN single point with band energies (14 atoms, 5×5×5 k-mesh, bands at 4 k-points): 13 s on 4 vCPUs (AMD EPYC).", "Our DFT code, r²SCAN DFPT Γ-point phonons, permittivity and Born charges with their ground state (14 atoms, 75 k-points, further k-points of its own for the field's response): 1.7 min on 4 vCPUs (Intel Xeon Platinum 8375C).", "pydefect, finite-size charge corrections, 17 runs: 2 to 4 s each on 4 vCPUs (AMD EPYC), summing to 41 s.", "Its runs, timed or not, include those on the perfect crystal, and the semilocal search for the defect's structures."]}}